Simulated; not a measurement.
{"formula": "Zr2TaRu5Si2", "space_group": "P4/mbm", "property": "electric field gradients and quadrupole couplings", "method": {"name": "r²SCAN", "program": "dft", "known_error": "In our tests on 74 crystals, 83 quadrupole couplings of various elements lay typically 10% from the measured ones, and within 25% four times in five, though small ones can be far off."}, "notes": ["The gradients are for atoms at rest. Vzz is the tensor's principal value of largest size. A coupling is the size of eQVzz/h, for the isotope's tabulated quadrupole moment Q (Stone, IAEA, INDC(NDS)-0833, 2021). A site's number counts its element's sites in the structure's order.", "Spin–orbit coupling is left out, which can move the gradients at and beside Ta. In our tests it moved some heavy elements' by next to nothing, and Bi's in Bi₂Se₃ by over half."], "caution": "Some of these results are doubtful; see the notes after them.", "structure": {"cell": {"a": 9.71, "c": 3.272}, "sites": [["Zr", "4g", 0.1734, 0.6734, 0], ["Ta", "2a", 0, 0, 0], ["Ru", "2c", 0, 0.5, 0.5], ["Ru", "8j", 0.0701, 0.2088, 0.5], ["Si", "4g", 0.3757, 0.8757, 0]], "relaxed_in": "r²SCAN", "starting_structure": "a calculated one from the Alexandria database"}, "values": {"sites": {"Zr": {"Vzz_1e21_V_per_m2": 3.83, "asymmetry": 0.75, "isotope": "91Zr", "quadrupole_coupling_size_MHz": 16.3, "highest_NQR_line_MHz": 4.49}, "Ta": {"Vzz_1e21_V_per_m2": -1.4, "asymmetry": 0.0, "isotope": "181Ta", "quadrupole_coupling_size_MHz": 107, "highest_NQR_line_MHz": 23.0}, "Ru1": {"Vzz_1e21_V_per_m2": 6.59, "asymmetry": 0.12, "Vzz_axis": "along c", "isotope": "101Ru", "quadrupole_coupling_size_MHz": 73.3, "highest_NQR_line_MHz": 21.9}, "Ru2": {"Vzz_1e21_V_per_m2": 7.87, "asymmetry": 0.96, "Vzz_axis": "along c", "isotope": "101Ru", "quadrupole_coupling_size_MHz": 87.5, "highest_NQR_line_MHz": 23.3}, "Si": {"Vzz_1e21_V_per_m2": -0.76, "asymmetry": 0.28}}}, "ground_state": {"method": "r²SCAN", "program": "dft", "energy_above_hull_meV_per_atom": 0, "magnetic_order": "none"}, "notes_on_the_results": {"notes": ["By Löwdin's projections, Ru1's d orbitals hold 7.54 electrons, and dxy + dx²−y² − (dxz + dyz)/2 − dz² is −0.05, with z along the axis of Vzz; Ru2's d orbitals hold 7.44 electrons, and dxy + dx²−y² − (dxz + dyz)/2 − dz² is +0.03, with z along the axis of Vzz. These counts move charge from anions to cations, so they compare only between sites with like neighbours, and to about 0.03 electron. A positive imbalance makes Vzz more positive, but uneven p orbitals, which aren't counted, often outweigh it.", "At Zr, Ta and Si, a coarser mesh of k-points may change the gradient by up to a quarter, or by 0.04 × 10²¹ V/m² where it is small.", "Where the asymmetry is near 1, Vzz's sign and axis say little."]}, "run_times": {"this_property": ["r²SCAN single point with electric field gradients, 2 runs (20 atoms): 11 s (288 k-points) and 55 s (600 k-points) on 16 vCPUs.", "r²SCAN single point (20 atoms, 288 k-points): 27 s on 16 vCPUs (Intel Xeon).", "Together these used 25 vCPU-minutes."]}}